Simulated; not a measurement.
{"formula": "Ag6Zn5In", "space_group": "Cmmm", "property": "relaxed structure and formation energy", "method": {"name": "r²SCAN", "program": "dft", "known_error": "On alloys and other crystals with few anions or none in our tests, it missed measured formation enthalpies by 0.05 eV per atom and volumes by 1.5% on average. Its competing phases and elements may have used any of our builds. Put on one zero, their energies agreed within 0.13 meV per atom in nine of ten, but about one magnetic run in fifty ended in another state."}, "notes": ["The hull is built from a list of measured and predicted phases of these elements, in the same method. Most of those were relaxed by a learned potential and then loosely by DFT, which in a few left the potential's cell as it was.", "In our tests the cohesive energies of 22 transition metals missed by 0.4 eV per atom on average, and a compound carries its elements' errors in proportion.", "The states at the Fermi level are averaged over about 0.1 eV.", "A label such as Ag1 counts that element's sites, in the structure's order.", "The formation energy is relative to fcc Ag, hcp Zn and tetragonal In.", "Our list of phases has no other structure of this formula, so none was compared."], "values": {"formation_energy_eV_per_atom": -0.015, "energy_above_hull_meV_per_atom": 38, "cohesive_energy_eV_per_atom": 2.26, "band_gap_eV": 0.0, "states_at_fermi_level_per_eV_per_atom": 0.23, "unenhanced_sommerfeld_coefficient_mJ_per_K2_per_mol_of_atoms": 0.54, "density_g_per_cm3": 9.27, "volume_Å3_per_atom": 16.25, "magnetic_order": "none", "dimensions_of_bonding": 3, "is_polar": false, "nearest_neighbours_Å": {"Ag–Zn": 2.68, "Ag–In": 2.85}, "neighbours": {"Ag1": "6 Zn (2 at 2.68, 2 at 2.71 and 2 at 2.90 Å), 2 In at 2.88 Å and 4 Ag at 3.06 Å", "Ag2": "7 Zn at 2.70 to 2.81 Å, 1 In at 2.85 Å and 4 Ag (2 at 2.95 and 2 at 3.06 Å)", "Zn1": "8 Ag (4 at 2.68 and 4 at 2.80 Å) and 4 Zn at 3.04 Å [distorted cuboctahedron]", "Zn2": "8 Ag (2 at 2.70, 2 at 2.71 and 4 at 2.75 Å) and 4 Zn (2 at 2.99 and 2 at 3.04 Å) [distorted cuboctahedron]", "Zn3": "8 Ag (2 at 2.75, 4 at 2.81 and 2 at 2.90 Å), 2 Zn at 2.99 Å and 2 In at 3.04 Å [cuboctahedron]", "In": "8 Ag (4 at 2.85 and 4 at 2.88 Å) and 4 Zn at 3.04 Å [cuboctahedron]"}, "lowest_mixture_of_other_formulas": [{"formula": "Ag6Zn7", "space_group": "R-3m", "share_of_atoms": 0.774, "formation_energy_eV_per_atom": -0.052, "structure_is_from": "Alexandria"}, {"formula": "Ag3In", "space_group": "Pmmn", "share_of_atoms": 0.162, "formation_energy_eV_per_atom": -0.054, "structure_is_by_analogy": true}, {"formula": "AgIn2", "space_group": "Fm-3m", "share_of_atoms": 0.064, "formation_energy_eV_per_atom": -0.066, "structure_is_by_analogy": true}], "energy_above_that_mixture_meV_per_atom": 38}, "structure": {"cell": {"a": 4.268, "b": 12.853, "c": 7.11}, "sites": [["Ag", "4k", 0, 0, 0.229], ["Ag", "8n", 0, 0.3293, 0.2439], ["Zn", "2b", 0.5, 0, 0], ["Zn", "4i", 0, 0.1683, 0], ["Zn", "4j", 0, 0.1686, 0.5], ["In", "2c", 0.5, 0, 0.5]], "relaxed_in": "r²SCAN", "before_relaxation": {"source": "a calculated one from the Alexandria database", "space_group": "Cmmm", "cell": {"a": 4.203, "b": 12.799, "c": 7.545}, "sites": [["Ag", "4k", 0, 0, 0.233], ["Ag", "8n", 0, 0.3305, 0.2431], ["Zn", "2b", 0.5, 0, 0], ["Zn", "4i", 0, 0.1679, 0], ["Zn", "4j", 0, 0.172, 0.5], ["In", "2c", 0.5, 0, 0.5]]}}, "notes_on_the_results": {"notes": ["DFT reaches this structure both by itself and after a learned potential has taken the relaxation's first steps. No distortion of lower symmetry was looked for, except any that an order of spins or orbitals brings, so the crystal may be unstable against one.", "The AgIn₂ in the mixture lies 19 meV per atom below a measured form, which is in space group I4/mcm (COD 1509415).", "No lower state came from starting with parallel spins."]}, "run_times": {"relaxation_and_ground_state": ["The learned potential PET-MAD, first guess at the structure, which DFT may not use (12 atoms): 10 s on 4 vCPUs (AMD EPYC).", "r²SCAN single point, 8 runs (12 atoms): from 9 s (162 k-points, light settings) to 24 s (162 k-points, spin-polarised, light settings) on 4 vCPUs (AMD EPYC), summing to 2.2 min.", "r²SCAN single point, 2 runs (12 atoms, 480 k-points): 9 to 10 s each on 16 vCPUs (AMD EPYC).", "r²SCAN relaxation, 5 runs (12 atoms): from 13 s (96 k-points, 8 steps) to 45 s (480 k-points, 14 steps) on 16 vCPUs (AMD EPYC), summing to 2.0 min.", "r²SCAN single point with band energies (12 atoms, 216 k-points, bands at 214 k-points): 18 s on 16 vCPUs (AMD EPYC).", "Together these used 51 vCPU-minutes."]}}